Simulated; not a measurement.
{"film": "amorphous InGaZnO₄", "defect": "an oxygen vacancy", "method": "Plane-wave PAW DFT in VASP 6.6.1, with the potentials In_d, Ga_d_GW, Zn, O and H, at 450 eV, in a periodic amorphous cell of about 72 metal atoms, made self-consistent at the one k-point (¼, ¼, ¼). Each run begins with a rough one in PBEsol, which in a charged cell gives a BRMIX warning, as it starts from neutral atoms. Every run is a single point at a structure that r²SCAN relaxed in our DFT code, in a cell that a learned potential had quenched. A defect's structure is a minimum from a search about one site. It needn't be the lowest there, nor its charge the stable one. The cell has one defect for about 100 O, and a uniform background cancels any charge. Its O are matched to the perfect film's by the least movement, which also names any vacant site, and a distance from the defect is from the nearest of that site and its H. r²SCAN and LAK are meta-GGAs, and HSE06 is a screened hybrid. A shift is a core electron's binding energy, as XPS sees it, less its element's mean in the perfect cell. An initial-state shift has no hole, and is that of the depth of r²SCAN's 1s level, for the metals too. A shift with the hole comes from the cost in total energy of taking an electron from one atom's O 1s, In 3d, Ga 2p or Zn 2p shell and out of the cell, while the valence electrons relax, without spin, and the atoms and the other core electrons are held. That cost less the 1s level's depth is set against its mean over eight O, or two atoms of that metal, drawn at random from the perfect cell, and the difference is added to the initial-state shift. A defect's cell is aligned with the perfect one on the levels of the half of the atoms that lie furthest from the defect. The atoms described are any hydroxyl's O, the nearest metal to any H on metal and, where electrons are trapped, the nearby metal or pair of metals whose spheres gain most s electrons in r²SCAN. Beside an H, those must also match the metals that hold the electrons in our DFT code. If that leaves no O or no metal, the most changed one is added, which is that within 4 Å whose 1s level the defect moves most, up or down. In, Ga and Zn count as bonded to O within 2.65, 2.35 and 2.5 Å, and to H within 2.45, 2.2 and 2.25, and H to O within 1.3.", "film's_making": "The film is modelled by 8 cubic, periodic and stoichiometric cells of 168 atoms, with no surface and no hydrogen of their own. A learned potential cooled each from a melt, at 10 K/ps from 1,900 to 700 K, at no pressure. r²SCAN relaxed the cells to zero pressure, though a cube keeps a shear stress of about 1 GPa, and aged them: it put a vacancy (neutral, and +2) or a proton at each O, or a hydride beside each metal atom, relaxed, undid that and relaxed again, and kept any form that was over 0.04 eV lower with no O–O or metal–metal bond. A wider search can still find lower ones. A sputtered or ALD film isn't made so, and its structure may differ.", "known_errors": "An initial-state shift can have the wrong sign beside a defect: in our first 450 or so defects, r²SCAN's hole added 0.4 to 1.0 eV at a hydroxyl, and took 0.3 to 1.0 eV from a metal with trapped electrons, 0.2 ± 0.1 from a hydride's metal and 0.1 ± 0.2 from an O beside a vacancy. Beside a charged defect that was alone, with no free carriers, the shifts would be roughly 0.2 eV higher for each positive charge and lower for each negative one, which can be 100% of them, and that isn't added. The few drawn atoms leave the zero of the shifts with a hole unsure by about 0.04 eV, or 8% of a shift of 0.5 eV. In five defects' cells, a cutoff of 600 eV or four k-points moved r²SCAN's shifts by at most 0.01 eV, or 2% of their mean size. Between gases, such shifts were within about 5% of those of PySCF with all electrons, though each metal had only two or three gases. No larger cell was tried, and no second code has repeated a film.", "lab_check": "Against hydroxyls' measured O 1s shifts in eight crystalline hydroxides and oxyhydroxides, r²SCAN's were 14% (0.16 eV) off on average, mostly too small, which passes our bar of 25%. LAK's and HSE06's were 12% off. In amorphous InGaZnO₄, ZnGa₂O₄ and ZnAl₂O₄, seven separations of O 1s from a metal's line, less the same in that metal's own oxide, were 92% (0.23 eV) off in r²SCAN, which misses that bar, though the sources themselves scatter by 0.1 to 0.3 eV. The shifts of metal–metal bonds in GaSe and InSe had the right sign and were 33% too small, but are too few for a test. No shift at a vacancy or a hydride was checked.", "series": "XPS shifts: oxygen vacancies in amorphous InGaZnO₄", "cell": {"name": "cell 3, site 110", "atoms_with_no_defect": "In24 Ga24 Zn24 O96", "side_Å": 12.92, "film's_density_g/cm³": 5.84}, "charge": "+2", "metals_about_the_vacant_site_in_the_perfect_film": "In2Zn", "atoms_within_4_Å_of_the_defect_or_described_below,_by_their_numbers_in_this_cell,_xyz_in_Å": "the vacant site: 0.00 0.00 0.00; O 142: -0.21 -1.43 0.67; In 4: -0.79 -1.20 -1.24; O 166: -0.59 1.27 -1.47; In 6: -0.81 -0.15 2.14; Zn 62: 1.24 1.82 -1.01; O 103: 1.17 2.82 0.53; O 105: -0.01 1.62 2.83; O 77: -0.09 -0.83 -3.20; O 120: -1.89 2.58 0.89; O 87: 2.43 0.04 2.31; Ga 37: -1.78 2.69 -0.92; Ga 47: -0.29 3.06 1.69; O 157: -2.81 0.18 2.10; O 84: -0.29 -3.29 -1.38; In 18: 0.49 -3.57 0.52; O 127: 2.67 1.52 -2.18; O 154: -2.52 -1.67 -2.29; O 117: 2.42 -2.95 -0.37; In 10: -0.89 1.24 -3.58; O 148: -0.19 -1.37 3.69", "about_this_form": ["The film doesn't go back once this defect is undone, so its changes include a lasting rearrangement."], "atoms": [{"line": "O 1s of atom 166", "is": "the most changed O within 4 Å", "neighbours_(and_how_many_O_each_metal_has)": "Ga at 1.93 Å (4 O), Zn at 1.96 Å (3 O), In at 2.13 Å (5 O), In at 2.48 Å (5 O)", "from_the_defect_Å": 2.03, "in_the_perfect_film": "Ga at 1.91 Å (4 O), Zn at 2.02 Å (4 O), In at 2.04 Å (5 O), In at 2.41 Å (6 O)", "moved_from_there_Å": 1.19, "initial-state_shift_in_r²SCAN_eV": 0.91, "of_which_the_change_from_the_perfect_film_eV": 0.74, "shift_with_the_hole_eV": {"r²SCAN": 0.75, "LAK": 0.76, "HSE06": 0.79}}, {"line": "Zn 2p of atom 62", "is": "the most changed metal within 4 Å", "neighbours": "O at 1.84, 1.87 and 1.96 Å; nearest metal Ga at 3.05 Å", "from_the_defect_Å": 2.42, "in_the_perfect_film": "O at 1.91, 1.96, 1.97 and 2.02 Å; nearest metal Ga at 3.23 Å", "moved_from_there_Å": 0.51, "initial-state_shift_in_r²SCAN_eV": 0.81, "of_which_the_change_from_the_perfect_film_eV": 1.23, "shift_with_the_hole_eV": {"r²SCAN": 0.78, "LAK": 0.8, "HSE06": 0.84}}], "other_atoms_within_4_Å": {"columns": "the atom (and its neighbours), its distance from the defect in Å, its initial-state shift in r²SCAN, and the change in that from the perfect film, in eV", "rows": ["O 142 (In3, was In3Ga) 1.60 0.17 0.05", "In 4 (5 O) 1.90 0.35 0.49", "In 6 (4 O, was 5 O) 2.29 -0.25 -0.01", "O 103 (InGaZn) 3.10 -0.17 0.33", "O 105 (In2GaZn) 3.26 -0.25 -0.19", "O 77 (In3Zn) 3.31 0.48 0.07", "O 120 (InGa2) 3.32 0.03 -0.10", "O 87 (In2Ga) 3.35 0.03 -0.04", "Ga 37 (4 O) 3.35 -0.14 -0.09", "Ga 47 (4 O) 3.51 -0.22 0.04", "O 157 (In2Ga) 3.52 -0.59 -0.09", "O 84 (In2Ga) 3.58 -0.49 0.15", "In 18 (6 O) 3.64 0.03 0.09", "O 127 (GaZn2) 3.77 0.56 0.32", "O 154 (In2Ga) 3.79 -0.03 -0.01", "O 117 (In2Ga) 3.83 -0.48 0.02", "In 10 (5 O) 3.89 0.20 0.13", "O 148 (In2Zn) 3.94 -0.19 0.07"]}, "initial-state_shifts_in_r²SCAN_of_the_cell's_95_O": {"mean_change_from_the_perfect_film_of_the_13_within_4_Å_eV": 0.1, "greatest_eV": {"here": 0.96, "at_the_same_sites_in_the_perfect_film": 1.0}, "number_over_+0.8_eV": {"here": 3, "at_the_same_sites_in_the_perfect_film": 2}}, "rough_addition_to_the_shifts_beside_the_defect_if_it_were_alone,_with_no_background_or_free_carriers,_as_a_point_charge_in_the_film's_calculated_static_permittivity_eV": 0.39, "mean_seconds_for_one_hole_on_16_vCPUs,_with_the_last_two_starting_from_r²SCAN's_orbitals": {"the start in PBEsol": 243, "r²SCAN": 416, "LAK": 434, "HSE06": 2569}, "run_times": ["r²SCAN ground state, with core levels and field gradients, in VASP, 2 runs (167 to 168 atoms): 440 to 695 s each on 16 vCPUs (AMD EPYC).", "single points with a core hole in r²SCAN, then LAK, then HSE06, in VASP, 2 runs (167 atoms): 3,634 to 3,693 s each on 16 vCPUs (AMD EPYC).", "LAK ground state, with core levels and field gradients, in VASP (167 atoms): 710 s on 16 vCPUs (Intel Xeon).", "HSE06 ground state, with core levels and field gradients, in VASP (167 atoms): 3,386 s on 16 vCPUs (AMD EPYC)."]}